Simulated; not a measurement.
{"material": "amorphous SiO₂/largely crystalline HfO₂ with an oxide layer of 50% Eu and 50% Lu, at 10.9×10¹⁴ cations/cm²", "family": "thinner and thicker dipole layers between amorphous silica and largely crystalline hafnia", "design": {"dopant": "Eu", "codopant": "Lu", "share": 50, "cations": 12}, "added_cations_1e14_per_cm2": {"Eu": 5.44, "Lu": 5.44}, "method": "Learned potentials made this structure. NEP89 quenched the two films, and PET-MAD relaxed them, and then, with every mass set to 25 u, melted the middle of the stack at 5000 K, held it at 3200 K for 4.5 ps, cooled it to 1400 K in 9 ps and then to 100 K, and relaxed it. r²SCAN in VASP at 420 eV (PAW, Γ point, dipole correction) then relaxed it for up to 12 steps, towards 0.12 eV/Å. Atoms tagged 0 stayed where the potentials put them, and those tagged 2 moved as one body. A threshold shift is the vacuum step of a blank, which is the same stack with a layer of HfO₂, less this stack's. The learned potential is poor for open 4f shells, so it melted Y in place of Eu, and only the DFT relaxation tells the two apart. There Eu is trivalent, with its 4f electrons held in the core, so their levels are left out of the gap. Our DFT code has no PAW file of Eu, Gd or Yb with 4f in the core, so VASP calculated these cells. The undoped ones are our DFT code's. The blank's layer has as many cations as this one. What HSE06 adds to the blank is taken from a blank with eight. No cell was tested for whether bonds still join the silica to the hafnia.", "check_against_measurements": "At this dose the method failed its check. With La, Al and Y, mean shifts from the blank were 0.37 V off, where predicting no shift gives 0.29, though the three came out in the measured order. From the stack with no layer, which wasn't the check's zero, they were 0.20 V off. The measured values were interpolated or scaled from other doses, and the other elements and quantities are unchecked at this one. No measured shift was compared for Eu. No measured shift was compared for Lu.", "limits": "There is no silicon channel, gate metal or fixed charge, and the layer was put at the interface by hand. The potentials have no explicit long-range electrostatics. PET-MAD's energies favour large dipoles more than r²SCAN's do, so it probably exaggerates differences between layers. The slab's free faces can set its gap. The melt's height is fixed by an assumed volume for each oxide, which the added thickness mostly repeats.", "note": "This is one small glass. Its step scatters from glass to glass by 0.6 to 1.2 V, depending on the layer, so only the mean of many is a prediction. A state's shares are of its weight inside VASP's PAW spheres, and another division would give other shares.", "zero_of_the_shifts": "The blank only adds HfO₂ to HfO₂, which should shift nothing, yet its vacuum step lies 0.41 ± 0.05 V from that of the stack with no layer, for an unknown cause. So the zero of these shifts is unsure by about that much, and those from the blank were mostly more negative than the measured ones.", "threshold_shift_of_all_cells_V": {"mean": -0.545, "standard_error": 0.083, "cells": 128, "mean_from_the_stack_with_no_layer": -0.135}, "r2SCAN": {"vacuum_step_hafnia_less_silica_eV": -1.563, "slab_gap_eV": 3.777, "highest_filled_state_shares": {"Si": 0.0, "O": 0.89, "Hf": 0.09, "Lu": 0.0, "Eu": 0.01}, "lowest_empty_state_shares": {"Si": 0.0, "O": 0.16, "Hf": 0.83, "Lu": 0.0, "Eu": 0.01}, "threshold_shift_V": -0.665, "largest_force_left_eV_per_angstrom": 0.95, "dopants": {"Eu": {"effective_coordination_number": 5.68, "oxygen_bond_angstrom": 2.33, "share_of_its_oxygens_on_Si": 0.26, "share_of_its_oxygens_on_Hf": 0.63}, "Lu": {"effective_coordination_number": 5.56, "oxygen_bond_angstrom": 2.21, "share_of_its_oxygens_on_Si": 0.59, "share_of_its_oxygens_on_Hf": 0.45}}, "Si_O_Si_bridges": 39, "oxygens_on_one_Si": 17, "O_O_bonds": 0}, "structure_from_the_learned_potentials": {"cell_angstrom": [10.5, 10.5, 30.0], "elements": "Si O O O O O O Si O Si O O Si O Si Si O O O O O O O Si O Si Si Si O Si O O Si O Si O O O Si Si O O O O O O Si Si O O O O O O Si Si O O O O O Si Si O O O O Si O Si O Si O Hf Hf O Hf Hf Hf O O Hf Hf O O Hf Hf O Hf O O O O O O O Hf O Hf Hf O O O Hf O O O O O O Hf O O Hf O O O Hf O O O Hf O O O Hf O Hf O O O O O O O Hf Hf O Hf Hf O O O O O O Lu Eu Lu O O O O O Eu Eu Lu O Lu Eu O O Lu Eu Eu Lu O O O O O O O O", "tags": "000101010101000101100110101010011100000101101001111000110010110010111110122221212221221211212122211112212211221111111222222112211121212112212111111111111111111111111111111111", "positions_angstrom": [[4.192, 7.309, 6.19], [10.113, 2.678, 6.866], [5.676, 0.878, 5.068], [0.49, 7.416, 12.793], [7.445, 2.252, 6.574], [4.46, 0.422, 11.415], [2.158, 2.069, 6.345], [5.679, 9.979, 10.914], [2.629, 6.923, 5.963], [10.261, 5.934, 12.192], [1.363, 6.406, 8.291], [2.323, 5.304, 10.674], [7.486, 5.762, 8.525], [6.693, 7.176, 8.412], [5.198, 10.013, 5.887], [8.243, 0.328, 9.669], [8.448, 8.192, 6.324], [7.558, 5.291, 10.068], [8.294, 3.591, 11.922], [10.499, 6.681, 5.923], [5.989, 3.708, 5.2], [3.196, 2.662, 10.722], [1.688, 7.846, 10.378], [3.377, 1.341, 7.14], [6.14, 2.524, 15.794], [1.363, 6.176, 6.663], [7.023, 1.195, 15.424], [5.959, 2.256, 5.951], [2.897, 1.574, 13.215], [1.162, 3.162, 7.026], [6.44, 9.789, 6.909], [1.199, 9.855, 11.946], [1.393, 6.297, 9.89], [9.281, 0.045, 10.872], [8.837, 1.728, 7.171], [5.156, 6.067, 5.831], [8.263, 9.516, 8.727], [6.666, 4.734, 7.571], [5.213, 7.354, 9.028], [7.604, 4.991, 11.67], [4.788, 8.552, 5.284], [0.036, 8.158, 17.45], [4.846, 6.124, 9.941], [4.737, 2.256, 7.051], [6.737, 0.491, 10.215], [1.644, 3.34, 8.582], [6.424, 5.077, 5.976], [3.894, 1.833, 12.012], [3.642, 5.469, 13.685], [0.367, 4.817, 13.152], [8.651, 6.143, 12.437], [8.926, 6.031, 7.841], [8.643, 1.626, 8.779], [3.774, 10.405, 6.557], [0.472, 7.606, 14.54], [6.601, 9.264, 13.829], [4.245, 7.67, 7.788], [7.83, 5.786, 5.476], [5.238, 8.752, 9.97], [1.404, 4.589, 6.34], [0.001, 1.303, 12.842], [0.192, 0.555, 11.458], [8.938, 6.659, 6.331], [8.978, 0.225, 6.559], [6.288, 5.342, 12.568], [2.813, 1.052, 8.638], [10.418, 6.003, 10.59], [2.128, 2.163, 9.602], [0.886, 1.475, 10.331], [1.734, 8.353, 11.889], [8.017, 8.816, 14.443], [8.029, 9.513, 7.116], [3.045, 8.074, 12.713], [9.424, 1.529, 24.505], [4.176, 9.363, 23.404], [0.678, 7.924, 24.928], [5.925, 1.528, 24.506], [10.482, 8.498, 19.579], [9.424, 6.779, 24.504], [9.728, 1.799, 19.283], [2.426, 8.246, 23.112], [7.674, 9.366, 23.407], [2.426, 6.776, 24.501], [1.145, 1.441, 21.035], [0.672, 5.483, 24.871], [0.675, 4.112, 23.402], [9.563, 5.406, 20.599], [7.67, 5.485, 24.878], [2.436, 10.317, 20.799], [1.855, 9.371, 19.127], [7.676, 2.678, 24.931], [0.456, 3.921, 21.207], [5.926, 2.998, 23.116], [0.524, 0.475, 16.643], [7.677, 7.927, 24.932], [4.175, 7.924, 24.93], [7.674, 4.115, 23.405], [8.497, 2.521, 17.265], [5.795, 6.542, 17.436], [3.729, 7.526, 14.539], [4.237, 9.568, 21.275], [2.426, 2.996, 23.11], [4.173, 2.675, 24.93], [7.44, 4.087, 16.737], [7.67, 0.236, 24.88], [9.413, 0.276, 22.92], [7.776, 1.301, 20.855], [4.068, 4.068, 21.178], [0.678, 2.674, 24.929], [2.421, 0.272, 22.919], [2.418, 3.044, 20.638], [7.162, 9.377, 21.288], [8.01, 6.04, 16.953], [7.829, 1.182, 18.74], [9.213, 4.715, 18.773], [3.549, 3.554, 15.796], [6.085, 2.226, 19.258], [0.676, 9.362, 23.403], [9.424, 8.25, 23.116], [5.921, 0.275, 22.92], [0.672, 0.233, 24.873], [4.175, 4.113, 23.403], [2.422, 5.521, 22.918], [5.789, 4.48, 17.997], [0.482, 6.512, 19.399], [5.926, 6.776, 24.504], [5.919, 5.524, 22.918], [7.207, 8.418, 19.596], [8.843, 9.673, 18.837], [1.801, 6.881, 15.108], [4.176, 0.233, 24.875], [2.269, 3.058, 18.68], [5.926, 8.249, 23.116], [0.638, 9.307, 21.307], [9.413, 5.525, 22.919], [9.663, 1.876, 21.238], [5.718, 0.539, 20.819], [9.425, 3.0, 23.116], [2.426, 1.526, 24.503], [10.044, 6.11, 17.49], [4.175, 5.482, 24.874], [7.959, 4.222, 21.215], [6.82, 8.253, 17.42], [8.815, 7.328, 20.273], [8.39, 1.277, 14.656], [8.097, 4.325, 14.878], [5.091, 3.999, 14.377], [9.405, 3.016, 13.663], [1.397, 0.774, 14.384], [3.73, 1.439, 20.488], [0.474, 9.185, 14.801], [0.685, 4.77, 16.726], [4.214, 7.598, 16.784], [5.91, 5.567, 15.604], [4.218, 2.55, 17.644], [2.034, 9.426, 16.974], [1.854, 4.526, 14.908], [6.056, 6.686, 19.491], [5.238, 9.64, 16.72], [9.186, 9.555, 16.286], [9.715, 6.866, 15.196], [6.004, 0.085, 14.667], [7.617, 6.454, 14.51], [5.999, 4.536, 20.286], [0.317, 2.606, 17.412], [4.175, 4.974, 11.499], [5.706, 7.976, 14.289], [4.926, 3.006, 12.447], [3.287, 9.386, 15.163], [3.756, 0.462, 17.366], [6.112, 10.144, 19.072], [6.468, 9.441, 12.243], [0.716, 2.682, 15.105], [7.239, 0.332, 16.809]]}, "structure_after_r2SCAN": {"cell_angstrom": [10.5, 10.5, 30.0], "elements": "Si O O O O O O Si O Si O O Si O Si Si O O O O O O O Si O Si Si Si O Si O O Si O Si O O O Si Si O O O O O O Si Si O O O O O O Si Si O O O O O Si Si O O O O Si O Si O Si O Hf Hf O Hf Hf Hf O O Hf Hf O O Hf Hf O Hf O O O O O O O Hf O Hf Hf O O O Hf O O O O O O Hf O O Hf O O O Hf O O O Hf O O O Hf O Hf O O O O O O O Hf Hf O Hf Hf O O O O O O Lu Eu Lu O O O O O Eu Eu Lu O Lu Eu O O Lu Eu Eu Lu O O O O O O O O", "tags": "000101010101000101100110101010011100000101101001111000110010110010111110122221212221221211212122211112212211221111111222222112211121212112212111111111111111111111111111111111", "positions_angstrom": [[4.192, 7.309, 6.19], [10.113, 2.678, 6.866], [5.676, 0.878, 5.068], [0.422, 7.388, 12.712], [7.445, 2.252, 6.574], [4.453, 0.445, 11.354], [2.158, 2.069, 6.345], [5.656, 9.985, 10.848], [2.629, 6.923, 5.963], [10.214, 5.888, 12.142], [1.363, 6.406, 8.291], [2.343, 5.355, 10.649], [7.486, 5.762, 8.525], [6.693, 7.176, 8.412], [5.198, 10.013, 5.887], [8.235, 0.33, 9.663], [8.448, 8.192, 6.324], [7.545, 5.278, 10.06], [8.126, 3.526, 11.924], [10.499, 6.681, 5.923], [5.989, 3.708, 5.2], [3.198, 2.701, 10.71], [1.543, 7.854, 10.316], [3.377, 1.341, 7.14], [6.063, 2.574, 15.717], [1.363, 6.176, 6.663], [6.936, 1.236, 15.386], [5.959, 2.256, 5.951], [2.873, 1.555, 13.164], [1.162, 3.162, 7.026], [6.44, 9.789, 6.909], [1.196, 9.851, 11.906], [1.34, 6.281, 9.87], [9.279, 0.041, 10.863], [8.837, 1.728, 7.171], [5.156, 6.067, 5.831], [8.263, 9.516, 8.727], [6.666, 4.734, 7.571], [5.213, 7.354, 9.028], [7.527, 4.969, 11.653], [4.788, 8.552, 5.284], [-0.134, 8.13, 17.342], [4.848, 6.133, 9.962], [4.737, 2.256, 7.051], [6.727, 0.51, 10.191], [1.644, 3.34, 8.582], [6.424, 5.077, 5.976], [3.896, 1.839, 11.984], [3.535, 5.435, 13.607], [0.341, 4.787, 13.115], [8.61, 6.075, 12.424], [8.926, 6.031, 7.841], [8.643, 1.626, 8.779], [3.774, 10.405, 6.557], [0.376, 7.582, 14.439], [6.553, 9.273, 13.721], [4.245, 7.67, 7.788], [7.83, 5.786, 5.476], [5.204, 8.775, 9.905], [1.404, 4.589, 6.34], [-0.026, 1.252, 12.861], [0.181, 0.554, 11.449], [8.938, 6.659, 6.331], [8.978, 0.225, 6.559], [6.223, 5.38, 12.549], [2.813, 1.052, 8.638], [10.378, 5.895, 10.549], [2.127, 2.167, 9.598], [0.881, 1.499, 10.354], [1.669, 8.333, 11.816], [7.954, 8.768, 14.324], [8.029, 9.513, 7.116], [3.002, 7.998, 12.592], [9.192, 1.512, 24.356], [3.944, 9.345, 23.255], [0.446, 7.906, 24.78], [5.693, 1.51, 24.357], [10.261, 8.454, 19.452], [9.192, 6.761, 24.355], [9.495, 1.733, 19.188], [2.194, 8.228, 22.963], [7.442, 9.348, 23.258], [2.194, 6.758, 24.352], [0.906, 1.414, 20.922], [0.44, 5.465, 24.722], [0.443, 4.094, 23.254], [9.307, 5.353, 20.393], [7.438, 5.468, 24.729], [2.2, 10.306, 20.661], [1.628, 9.32, 19.029], [7.444, 2.66, 24.782], [0.208, 3.9, 21.053], [5.694, 2.98, 22.967], [0.442, 0.422, 16.543], [7.444, 7.909, 24.783], [3.943, 7.906, 24.781], [7.442, 4.098, 23.257], [8.272, 2.434, 17.186], [5.604, 6.572, 17.297], [3.656, 7.458, 14.376], [4.005, 9.57, 21.141], [2.193, 2.978, 22.962], [3.941, 2.657, 24.781], [7.37, 4.14, 16.794], [7.438, 0.219, 24.731], [9.181, 0.259, 22.772], [7.537, 1.287, 20.762], [3.81, 4.029, 21.083], [0.446, 2.656, 24.78], [2.189, 0.254, 22.77], [2.184, 3.025, 20.584], [6.971, 9.349, 21.181], [7.828, 6.17, 16.793], [7.592, 1.147, 18.666], [8.854, 4.71, 18.525], [3.428, 3.543, 15.725], [5.876, 2.249, 19.172], [0.444, 9.344, 23.254], [9.192, 8.233, 22.967], [5.688, 0.258, 22.771], [0.44, 0.216, 24.724], [3.943, 4.096, 23.254], [2.19, 5.504, 22.77], [5.659, 4.524, 17.887], [0.23, 6.435, 19.244], [5.694, 6.758, 24.356], [5.687, 5.507, 22.769], [6.992, 8.426, 19.471], [8.655, 9.64, 18.732], [1.724, 6.906, 15.04], [3.944, 0.215, 24.726], [1.989, 3.044, 18.645], [5.694, 8.231, 22.968], [0.402, 9.279, 21.173], [9.181, 5.508, 22.77], [9.422, 1.839, 21.118], [5.481, 0.547, 20.707], [9.193, 2.982, 22.967], [2.193, 1.509, 24.354], [9.854, 6.131, 17.303], [3.943, 5.464, 24.725], [7.753, 4.187, 21.085], [6.552, 8.297, 17.319], [8.58, 7.274, 20.107], [8.378, 1.212, 14.733], [8.031, 4.34, 14.928], [4.988, 3.997, 14.381], [9.331, 3.002, 13.658], [1.406, 0.736, 14.348], [3.488, 1.423, 20.313], [0.388, 9.158, 14.692], [0.516, 4.767, 16.62], [4.001, 7.583, 16.606], [5.761, 5.615, 15.487], [3.971, 2.512, 17.651], [1.939, 9.241, 16.85], [1.755, 4.515, 14.888], [5.766, 6.761, 19.355], [5.072, 9.596, 16.388], [9.061, 9.626, 16.171], [9.638, 6.8, 15.082], [5.985, 0.157, 14.48], [7.52, 6.421, 14.459], [5.758, 4.605, 20.2], [0.146, 2.557, 17.311], [4.154, 4.927, 11.462], [5.595, 8.07, 14.296], [4.918, 3.002, 12.46], [3.205, 9.378, 14.964], [3.667, 0.352, 17.247], [5.978, 10.179, 19.016], [6.43, 9.361, 12.142], [0.728, 2.647, 15.038], [6.976, 0.316, 16.744]]}, "run_times": ["melt and quench of 2 cells with the learned potential PET-MAD, 64 runs (174 atoms): 2,977 to 5,186 s each on 4 vCPUs (AMD EPYC, Intel Xeon).", "r²SCAN relaxation in VASP, 128 runs (174 atoms): 2,202 to 7,858 s each on 16 vCPUs (AMD EPYC, Intel Xeon).", "HSE06 single point in VASP, 4 runs (174 atoms): 1,638 to 2,605 s each on 16 vCPUs (AMD EPYC, Intel Xeon)."]}